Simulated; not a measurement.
{"formula": "Mn2Pd3Pt7", "space_group": "Fmmm", "property": "relaxed structure and formation energy", "method": {"name": "r²SCAN", "program": "our DFT code", "known_error": "On magnetic metals in our tests, it missed measured formation enthalpies by 0.08 eV per atom and volumes by 2% on average. Its competing phases and elements may have used any of our builds. Put on one zero, their energies agreed within 0.13 meV per atom in nine of ten, but about one magnetic run in fifty ended in another state."}, "notes": ["A learned potential took the relaxation's first steps, and DFT finished it. No distortion of lower symmetry was looked for, except any that an order of spins or orbitals brings, so the crystal may be unstable against one.", "The values with spin–orbit coupling rest on a further run, with no atom moved and the spins started along c. All the others leave it out. In our tests on six compounds, our DFT code and VASP differed by 0.01 eV per atom on average in the coupling's effect on the formation energy.", "The hull is built from a list of measured and predicted phases of these elements, in the same method. Most of those were relaxed by a learned potential and then loosely by DFT, which in a few left the potential's cell as it was.", "In our tests the cohesive energies of 22 transition metals missed by 0.4 eV per atom on average, and a compound carries its elements' errors in proportion.", "The states at the Fermi level are averaged over about 0.1 eV.", "A label such as Pd1 counts that element's sites, in the structure's order.", "The formation energy is relative to antiferromagnetic δ-Mn (lower in r²SCAN than its usual form), fcc Pd (ferromagnetic in r²SCAN, unlike the real metal; the moments lower that metal by about 10 meV per Pd atom) and fcc Pt.", "Our list of phases has no other structure of this formula, so none was compared.", "r²SCAN can give a metal moments that are too large, or that the real one lacks, and can choose the wrong order."], "structure": {"cell": {"a": 5.519, "b": 7.861, "c": 16.621}, "sites": [["Mn", "8i", 0, 0, 0.1677], ["Pd", "4a", 0, 0, 0], ["Pd", "8i", 0, 0, 0.3334], ["Pt", "4b", 0, 0, 0.5], ["Pt", "8f", 0.25, 0.25, 0.25], ["Pt", "16j", 0.25, 0.25, 0.0845]], "relaxed_in": "r²SCAN", "before_relaxation": {"source": "a calculated one from the Alexandria database", "space_group": "Fmmm", "cell": {"a": 5.558, "b": 7.858, "c": 16.804}, "sites": [["Mn", "8i", 0, 0, 0.1678], ["Pd", "4a", 0, 0, 0], ["Pd", "8i", 0, 0, 0.3325], ["Pt", "4b", 0, 0, 0.5], ["Pt", "8f", 0.25, 0.25, 0.25], ["Pt", "16j", 0.25, 0.25, 0.0849]]}}, "values": {"formation_energy_eV_per_atom": -0.317, "energy_above_hull_meV_per_atom": 36, "cohesive_energy_eV_per_atom": 5.19, "band_gap_eV": 0.0, "states_at_fermi_level_per_eV_per_atom": 1.06, "unenhanced_sommerfeld_coefficient_mJ_per_K2_per_mol_of_atoms": 2.5, "density_g_per_cm3": 16.53, "volume_Å3_per_atom": 15.02, "magnetic_order": "antiferromagnetic", "kind_of_order_is_decided_in_this_method": true, "net_moment_μB_per_formula_unit": 0.0, "formation_energy_with_spin_orbit_eV_per_atom": -0.307, "band_gap_with_spin_orbit_eV": 0.0, "states_at_fermi_level_with_spin_orbit_per_eV_per_atom": 1.06, "dimensions_of_bonding": 3, "is_polar": false, "nearest_neighbours_Å": {"Mn–Pd": 2.75, "Pt–Pt": 2.75, "Pd–Pt": 2.76}, "neighbours": {"Mn": "4 Pd (1 at 2.75, 2 at 2.76 and 1 at 2.79 Å) and 8 Pt (4 at 2.76 and 4 at 2.77 Å) [cuboctahedron]", "Pd1": "10 Pt (2 at 2.76 and 8 at 2.78 Å) and 2 Mn at 2.79 Å [cuboctahedron]", "Pd2": "3 Mn (1 at 2.75 and 2 at 2.76 Å) and 9 Pt (4 at 2.76 and 5 at 2.77 Å) [cuboctahedron]", "Pt1": "4 Pd (2 at 2.76 and 2 at 2.77 Å) and 8 Pt at 2.78 Å [cuboctahedron]", "Pt2": "4 Pt (2 at 2.75 and 2 at 2.76 Å), 4 Mn at 2.76 Å and 4 Pd at 2.77 Å [cuboctahedron]", "Pt3": "6 Pt at 2.75 to 2.81 Å, 4 Pd (2 at 2.76 and 2 at 2.78 Å) and 2 Mn at 2.77 Å [cuboctahedron]"}, "shortest_distances_of_other_pairs_Å": {"Mn–Mn": 3.89, "Pd–Pd": 3.91}, "lowest_mixture_of_other_formulas": [{"formula": "MnPt3", "space_group": "Pm-3m", "share_of_atoms": 0.5, "formation_energy_eV_per_atom": -0.515, "structure_is_from": "the Materials Project"}, {"formula": "MnPd2Pt5", "space_group": "I4/mmm", "share_of_atoms": 0.333, "formation_energy_eV_per_atom": -0.289, "structure_is_by_analogy": true}, {"formula": "Pd", "share_of_atoms": 0.167}], "energy_above_that_mixture_meV_per_atom": 36}, "run_times": {"relaxation_and_ground_state": ["The learned potential PET-OMat, first guess at the structure, which DFT may not use (12 atoms): 8 s on 4 vCPUs (Intel Xeon).", "Our DFT code, r²SCAN single point (12 atoms, 48 k-points, spin-polarised): 23 s on 4 vCPUs (Intel Xeon).", "Our DFT code, r²SCAN single point, 17 runs (spin-polarised): from 9 s (12 atoms, 256 k-points, light settings) to 2.6 min (48 atoms, 200 k-points) on 16 vCPUs, summing to 15 min.", "Our DFT code, r²SCAN relaxation, 3 runs (spin-polarised, 4 steps): from 30 s (24 atoms, 120 k-points) to 2.8 min (48 atoms, 200 k-points) on 16 vCPUs, summing to 3.9 min.", "Our DFT code, r²SCAN single point with band energies (24 atoms, 400 k-points, bands at 124 k-points, spin-polarised): 2.5 min on 16 vCPUs (Intel Xeon).", "Our DFT code, r²SCAN single point with density of states (24 atoms, 48 k-points, 384-point k-mesh for the density of states, spin-polarised): 36 s on 16 vCPUs (Intel Xeon).", "Our DFT code, r²SCAN+SOC single point with density of states (24 atoms, 48 k-points, 384-point k-mesh for the density of states): 3.3 min on 16 vCPUs (Intel Xeon).", "Together these used 6.7 vCPU-hours."]}}